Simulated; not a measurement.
{"formula": "YPt2GaAl", "space_group": "I-4m2", "property": "relaxed structure and formation energy", "method": {"name": "r²SCAN", "program": "our DFT code", "known_error": "On alloys and other crystals with few anions or none in our tests, it missed measured formation enthalpies by 0.05 eV per atom and volumes by 1.5% on average. Its competing phases and elements may have used any of our builds. Put on one zero, their energies agreed within 0.13 meV per atom in nine of ten, but about one magnetic run in fifty ended in another state."}, "notes": ["A learned potential took the relaxation's first steps, and DFT finished it. No distortion of lower symmetry was looked for, except any that an order of spins or orbitals brings, so the crystal may be unstable against one.", "The values with spin–orbit coupling rest on a further run, with no atom moved. All the others leave it out. In our tests on six compounds, our DFT code and VASP differed by 0.01 eV per atom on average in the coupling's effect on the formation energy.", "The hull is built from a list of measured and predicted phases of these elements, in the same method. Most of those were relaxed by a learned potential and then loosely by DFT, which in a few left the potential's cell as it was.", "In our tests the cohesive energies of 22 transition metals missed by 0.4 eV per atom on average, and a compound carries its elements' errors in proportion.", "The states at the Fermi level are averaged over about 0.1 eV.", "The formation energy is relative to hcp Y (ferromagnetic in r²SCAN, unlike the real metal; the moments lower that metal by about 40 meV per Y atom), fcc Pt, α-Ga and fcc Al.", "Our list of phases has no other structure of this formula, so none was compared."], "values": {"formation_energy_eV_per_atom": -1.106, "energy_above_hull_meV_per_atom": 60, "cohesive_energy_eV_per_atom": 5.49, "band_gap_eV": 0.0, "states_at_fermi_level_per_eV_per_atom": 0.51, "unenhanced_sommerfeld_coefficient_mJ_per_K2_per_mol_of_atoms": 1.2, "density_g_per_cm3": 10.34, "volume_Å3_per_atom": 18.49, "magnetic_order": "none", "formation_energy_with_spin_orbit_eV_per_atom": -1.091, "band_gap_with_spin_orbit_eV": 0.0, "states_at_fermi_level_with_spin_orbit_per_eV_per_atom": 0.52, "dimensions_of_bonding": 3, "is_polar": false, "nearest_neighbours_Å": {"Pt–Al": 2.53, "Pt–Ga": 2.53, "Y–Pt": 3.13}, "neighbours": {"Y": "8 Pt at 3.13 Å, 4 Ga at 3.51 Å and 4 Al at 3.51 Å", "Pt": "2 Ga at 2.53 Å, 2 Al at 2.53 Å, 1 Pt at 2.69 Å and 4 Y at 3.13 Å", "Ga": "4 Pt at 2.53 Å, 4 Al at 2.83 Å and 4 Y at 3.51 Å", "Al": "4 Pt at 2.53 Å, 4 Ga at 2.83 Å and 4 Y at 3.51 Å"}, "lowest_mixture_of_other_formulas": [{"formula": "YPtGa", "space_group": "Pnma", "share_of_atoms": 0.6, "formation_energy_eV_per_atom": -1.203, "structure_is_from": "the Materials Project"}, {"formula": "PtAl", "space_group": "P2_13", "share_of_atoms": 0.4, "formation_energy_eV_per_atom": -1.11, "structure_is_from": "the Materials Project"}], "energy_above_that_mixture_meV_per_atom": 60}, "structure": {"cell": {"a": 4.002, "c": 11.549}, "sites": [["Y", "2a", 0, 0, 0], ["Pt", "4e", 0, 0, 0.3837], ["Ga", "2c", 0, 0.5, 0.25], ["Al", "2d", 0, 0.5, 0.75]], "relaxed_in": "r²SCAN", "before_relaxation": {"source": "a calculated one from the Alexandria database", "space_group": "I-4m2", "cell": {"a": 3.987, "c": 11.841}, "sites": [["Y", "2a", 0, 0, 0], ["Pt", "4e", 0, 0, 0.3853], ["Ga", "2c", 0, 0.5, 0.25], ["Al", "2d", 0, 0.5, 0.75]]}}, "notes_on_the_results": {"notes": ["No lower state came from starting with parallel or opposed spins."]}, "run_times": {"relaxation_and_ground_state": ["The learned potential PET-MAD, first guess at the structure, which DFT may not use (5 atoms): 17 s on 4 vCPUs (AMD EPYC).", "Our DFT code, r²SCAN single point, 10 runs: from 6 s (5 atoms, 100 k-points, spin-polarised) to 21 s (10 atoms, 200 k-points, spin-polarised, light settings) on 4 vCPUs (AMD EPYC), summing to 1.7 min.", "Our DFT code, r²SCAN single point (10 atoms, 288 k-points, spin-polarised, light settings): 14 s on 16 vCPUs (AMD EPYC).", "Our DFT code, r²SCAN relaxation (5 atoms, 400 k-points, 5 steps): 12 s on 4 vCPUs (AMD EPYC).", "Our DFT code, r²SCAN single point with band energies (5 atoms, 512 k-points, bands at 187 k-points): 15 s on 4 vCPUs (AMD EPYC).", "Our DFT code, r²SCAN single point with density of states (5 atoms, 243 k-points, 1,944-point k-mesh for the density of states): 13 s on 4 vCPUs (AMD EPYC).", "Our DFT code, r²SCAN+SOC single point with density of states (5 atoms, 243 k-points, 1,944-point k-mesh for the density of states): 14 s on 16 vCPUs (AMD EPYC).", "Together these used 18 vCPU-minutes."]}}